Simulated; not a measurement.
{"formula": "Sr3Sn2O7", "space_group": "Cmcm", "property": "Seebeck coefficient against doping and temperature", "of": {"carriers": "holes"}, "method": {"name": "Boltzmann equation at a constant relaxation time, on HSE06's bands with spin–orbit coupling, as our own script fitted them to its levels and r²SCAN's", "program": "The DFT code and BoltzTraP2 26.3.1"}, "notes": ["BoltzTraP2 interpolated the bands from 119 k-points that symmetry leaves distinct, and misses further points near the edges by about 2 meV.", "Each mass is that of one parabolic band with as many holes and the same conductivity or Seebeck coefficient.", "The values without an axis are for grains of all orientations side by side.", "While one sign of carrier conducts, the coefficient depends on how the relaxation time changes with energy, and not on its length. The second set of values has scattering in proportion to the density of states, which in doped crystals missed measurements by more, nearly always falling short, and sometimes had the wrong sign.", "Doping only moves the Fermi level in the static crystal's bands, which is crude at 10²¹ per cm³. Phonon drag and polarons are left out, and whether the crystal can be so doped or so heated isn't calculated.", "The remaining notes are on the crystal's structure and ground state.", "The gap in r²SCAN is typically 20 to 30% too narrow, by our tests."], "caution": "Some of these results are doubtful; see the notes after them.", "values": {"net_doping_per_cm3": [1e+18, 1e+19, 1e+20, 1e+21], "seebeck_coefficient_microvolt_per_K": {"300 K": [759, 560, 362, 169], "600 K": [818, 620, 422, 224], "900 K": [856, 658, 460, 262]}, "seebeck_coefficient_with_scattering_by_density_of_states_microvolt_per_K": {"300 K": [734, 536, 338, 149], "600 K": [796, 598, 399, 202], "900 K": [828, 630, 432, 233]}, "seebeck_coefficient_by_axis_microvolt_per_K": {"a": {"300 K": [803, 605, 408, 216], "600 K": [844, 646, 447, 245], "900 K": [875, 677, 479, 280]}, "b": {"300 K": [756, 558, 360, 165], "600 K": [808, 610, 412, 212], "900 K": [840, 641, 443, 244]}, "c": {"300 K": [754, 556, 358, 164], "600 K": [828, 630, 432, 237], "900 K": [877, 679, 481, 285]}}, "conductivity_over_relaxation_time_1e18_per_ohm_m_s": {"300 K": [0.0049, 0.049, 0.49, 4.7], "600 K": [0.0041, 0.041, 0.4, 3.9], "900 K": [0.0033, 0.033, 0.33, 3.1]}, "conductivity_over_relaxation_time_by_axis_1e18_per_ohm_m_s": {"a": {"300 K": [0.001, 0.01, 0.11, 1.2], "600 K": [0.0012, 0.012, 0.12, 1.2], "900 K": [0.001, 0.011, 0.1, 1.0]}, "b": {"300 K": [0.009, 0.089, 0.89, 8.5], "600 K": [0.0071, 0.071, 0.71, 6.7], "900 K": [0.0054, 0.054, 0.54, 5.1]}, "c": {"300 K": [0.0046, 0.046, 0.46, 4.3], "600 K": [0.0039, 0.039, 0.39, 3.7], "900 K": [0.0034, 0.034, 0.34, 3.3]}}, "fermi_level_below_the_valence_band_top_eV": {"300 K": [-0.17, -0.11, -0.05, 0.02], "600 K": [-0.39, -0.27, -0.15, -0.02], "900 K": [-0.63, -0.45, -0.27, -0.09]}, "conductivity_mass_in_electron_masses": {"300 K": [5.8, 5.8, 5.8, 6.0], "600 K": [7.0, 7.0, 7.0, 7.3], "900 K": [8.6, 8.6, 8.7, 9.0]}, "seebeck_mass_in_electron_masses": {"300 K": [7.8, 7.8, 7.8, 7.3], "600 K": [6.2, 6.2, 6.2, 5.9], "900 K": [5.5, 5.5, 5.5, 5.4]}, "highest_power_factor_over_relaxation_time_1e10_W_per_m_K2_s": {"300 K": 13, "600 K": 19, "900 K": 22}, "doping_at_that_power_factor_per_cm3": {"300 K": 1e+21, "600 K": 1e+21, "900 K": 1e+21}, "seebeck_coefficient_at_that_power_factor_microvolt_per_K": {"300 K": 169, "600 K": 224, "900 K": 262}, "gap_of_these_bands_eV": 4.09}, "structure": {"cell": {"a": 20.539, "b": 5.798, "c": 5.722}, "sites": [["Sr", "4c", 0, 0.2468, 0.25], ["Sr", "8g", 0.1868, 0.2387, 0.25], ["Sn", "8g", 0.0985, 0.7489, 0.25], ["O", "4c", 0, 0.6836, 0.25], ["O", "8e", 0.0843, 0, 0], ["O", "8e", 0.3898, 0, 0], ["O", "8g", 0.197, 0.8036, 0.25]], "relaxed_in": "r²SCAN", "starting_structure": "a calculated one from the Materials Project"}, "ground_state": {"method": "r²SCAN", "program": "dft", "energy_above_hull_meV_per_atom": 1, "magnetic_order": "none"}, "notes_on_the_results": {"notes": ["The holes are so heavy that they may hop rather than move in bands, which the calculation assumes.", "The bands are r²SCAN's, corrected by a fit to HSE06's own levels at 48 k-points. Near the edges the fit misses a point that is left out of it by about 10 meV, on average.", "The bands have a gap of 4.09 eV, against a gap of 3.15 eV in r²SCAN with spin–orbit coupling.", "Within 0.3 eV of their top, the valence bands have maxima at the zone-boundary point k = (0.5, 0.5, 0.5) (one valley, shared by 2 bands), at the zone-boundary point k = (1, 0, 0) (one valley, 0.11 eV lower), at the zone-boundary point k = (1, 0, 0) (one valley, 0.13 eV lower), at a point near k = (0.99, 0.43, 0.19) (2 valleys, 0.19 eV lower) and further off at other points. Here k is in the reciprocal axes of the conventional cell. Near the valence band's top the fit misses one of HSE06's own levels by 50 meV, so a valley there may be only the fit's, and the holes' masses and coefficients may be well off. Valleys with a barrier of under 15 meV between them count as one.", "The highest power factor is sought among the dopings of 10¹⁷ to 10²¹ per cm³ that give the coefficient the carriers' own sign, and leave the Fermi level within 0.5 eV of the gap. At 300, 600 and 900 K it is still rising at one of those limits."], "on_the_method": {"known_error": "In our only tests with gaps over 1 eV in r²SCAN, on three oxides and TiCoSb, whose gaps reach 2.2 eV, it fell short of all 14 measured coefficients, typically by a third."}}, "run_times": {"this_property": ["r²SCAN+SOC single point with band energies, 5 runs (24 atoms, 32 k-points): from 20 s (bands at 6 k-points) to 48 s (bands at 47 k-points) on 16 vCPUs (AMD EPYC), summing to 3.2 min.", "Gaussian-process model of a hybrid's correction to the bands, 4 runs: 1 to 2 s each on 4 vCPUs (AMD EPYC), summing to 6 s.", "HSE06+SOC single point with band energies, 6 runs (24 atoms, 15 k-points, light settings): from 82 s (bands at 6 k-points) to 1.9 min (bands at 9 k-points) on 32 vCPUs (AMD EPYC), summing to 9.7 min.", "BoltzTraP2, band interpolation and Boltzmann transport (24 atoms, 23 bands, 119 irreducible k-points): 6 s on 4 vCPUs (AMD EPYC).", "BoltzTraP2, band interpolation and search for valleys (24 atoms, 23 bands, 119 irreducible k-points): 2 s on 4 vCPUs (AMD EPYC).", "Together these used 6.1 vCPU-hours."]}}